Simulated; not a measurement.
{"formula": "ZrTi2Bi", "space_group": "Cmcm", "property": "a calculation that gave no result", "of": {"calculation": "magnetocrystalline anisotropy", "settings": {"functional": "r2SCAN", "self-consistent": false}}, "method": {"name": "magnetocrystalline anisotropy, for the crystal as relaxed in r²SCAN", "program": "dft"}, "caution": "The crystal's structure or ground state is in some doubt; see the notes after the results.", "structure": {"cell": {"a": 3.985, "b": 20.875, "c": 4.02}, "sites": [["Zr", "4c", 0, 0.2007, 0.25], ["Ti", "4c", 0, 0.5511, 0.25], ["Ti", "4c", 0, 0.9495, 0.25], ["Bi", "4c", 0, 0.3453, 0.25]], "relaxed_in": "r²SCAN", "starting_structure": "a calculated one from the Alexandria database"}, "ground_state": {"method": "r²SCAN", "program": "dft", "energy_above_hull_meV_per_atom": 0, "magnetic_order": "antiferromagnetic"}, "notes_on_the_results": {"notes": ["The anisotropy is not settled, since the spins' response to spin–orbit coupling could not be solved.", "The remaining notes are on the crystal's structure and ground state.", "Only some starts reach its moments, and DFT often gives such a metal moments that the real one lacks, so this one's may not be real."]}, "run_times": {"this_calculation": ["r²SCAN single point with force-theorem magnetic anisotropy, stopped by an error (16 atoms, 168 k-points, spin-polarised): 1.9 min on 16 vCPUs (AMD EPYC)."]}}